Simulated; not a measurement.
{"formula": "MgAl2Si2", "space_group": "P-3m1", "property": "electric field gradients and quadrupole couplings", "method": {"name": "r²SCAN", "program": "dft", "known_error": "In our tests on 74 crystals, 83 quadrupole couplings of various elements lay typically 10% from the measured ones, and within 25% four times in five, though small ones can be far off."}, "notes": ["The gradients are for atoms at rest. Vzz is the tensor's principal value of largest size. A coupling is the size of eQVzz/h, for the isotope's tabulated quadrupole moment Q (Stone, IAEA, INDC(NDS)-0833, 2021)."], "caution": "Some of these results are doubtful; see the notes after them.", "structure": {"cell": {"a": 4.065, "c": 6.668}, "sites": [["Mg", "1a", 0, 0, 0], ["Al", "2d", "1/3", "2/3", 0.3661], ["Si", "2d", "1/3", "2/3", 0.7543]], "relaxed_in": "r²SCAN", "starting_structure": "a calculated one from the Materials Project"}, "values": {"sites": {"Mg": {"Vzz_1e21_V_per_m2": 0.11, "asymmetry": 0.0, "isotope": "25Mg", "quadrupole_coupling_size_MHz": 0.53, "highest_NQR_line_MHz": 0.159}, "Al": {"Vzz_1e21_V_per_m2": 0.59, "asymmetry": 0.0, "Vzz_axis": "along c (towards a neighbouring Si)", "isotope": "27Al", "quadrupole_coupling_size_MHz": 2.11, "highest_NQR_line_MHz": 0.632}, "Si": {"Vzz_1e21_V_per_m2": 1.09, "asymmetry": 0.0}}}, "ground_state": {"method": "r²SCAN", "program": "dft", "energy_above_hull_meV_per_atom": 38, "magnetic_order": "none"}, "notes_on_the_results": {"notes": ["By Löwdin's projections, Al's p orbital along the axis of Vzz holds 0.67 electrons, and the two across it 0.65 each on average. These counts move charge from anions to cations, so they compare only between sites with like neighbours, and to about 0.03 electron. In our tests an imbalance of under 0.2 electron followed the gradient poorly.", "At Mg and Si, a coarser mesh of k-points may change the gradient by up to a quarter, or by 0.04 × 10²¹ V/m² where it is small."]}, "run_times": {"this_property": ["r²SCAN single point with electric field gradients (5 atoms, 4,356 k-points): 4 s on 16 vCPUs (AMD EPYC).", "r²SCAN single point with electric field gradients (5 atoms, 2,304 k-points): 6 s on 4 vCPUs (AMD EPYC).", "r²SCAN single point (5 atoms, 1,125 k-points): 6 s on 4 vCPUs (AMD EPYC).", "Together these used 1.9 vCPU-minutes."]}}